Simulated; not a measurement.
{"formula": "C11H10AuCl4N", "space_group": "P-1", "property": "orbital make-up of the electronic states", "method": {"name": "r²SCAN+rVV10, with Löwdin's projections of the states", "program": "our DFT code", "known_error": "In our tests on 61 crystals, our DFT code and VASP agreed within 0.05 eV on a centre and 1 point on a share nine times in ten, but another choice of orbitals often changes a share by 10 to 60% of itself, and typically moves a centre by 0.1 eV, or by 0.3 for an early metal's d and 0.7 for a metal's p."}, "notes": ["Our DFT code projects the states on free atoms' orbitals, made orthogonal by Löwdin's method, and our own script averages over energy, so counts and shares are approximate.", "A shell's centre is the mean energy of the middle 80% of its filled states, over all its element's atoms, and its marks are the means around their 10% and 90% points. Its count includes its share of the bonds, so a formally empty shell has one too.", "Energies are from the valence-band top, and states are counted down to −12 eV. A shell may have gaps between its marks, so its centre is a mean and needn't be a level. Weight in a distant band can pull a mark far out, and the centre too.", "The shares of the highest filled and the lowest empty state are means over any states that are degenerate with them. Those within 0.3 eV can differ, since a flatter band nearby can outweigh that state.", "The rest of the states lies in shells that aren't named, such as most elements' outer s, or in no orbital, as between the atoms. Most metals' empty p shells aren't projected on, so their neighbours' counts and shares take in part of that weight.", "These states are calculated without spin–orbit coupling, which would split Au 5d."], "caution": "Some of these results are doubtful; see the notes after them.", "values": {"filled_shells": {"N 2p": {"electrons_per_atom": 3.4, "centre_eV": -7.26, "lower_mark_eV": -11.5, "upper_mark_eV": -3.1}, "H 1s": {"electrons_per_atom": 0.7, "centre_eV": -6.0, "lower_mark_eV": -10.2, "upper_mark_eV": -2.9}, "Au 5d": {"electrons_per_atom": 9.0, "centre_eV": -4.2, "lower_mark_eV": -5.9, "upper_mark_eV": -1.5}, "C 2p": {"electrons_per_atom": 2.9, "centre_eV": -4.77, "lower_mark_eV": -9.6, "upper_mark_eV": -1.0}, "Cl 3p": {"electrons_per_atom": 5.4, "centre_eV": -2.15, "lower_mark_eV": -5.0, "upper_mark_eV": -1.0}}, "shares_within_0.3_eV_of_the_valence_band_top_percent": {"C 2p": 94, "Cl 3p": 5, "the rest": 1}, "shares_within_0.3_eV_of_the_conduction_band_bottom_percent": {"Cl 3p": 60, "Au 5d": 33, "C 2p": 1, "the rest": 6}, "shares_of_the_highest_filled_state_percent": {"C 2p": 92, "Cl 3p": 7, "the rest": 1}, "shares_of_the_lowest_empty_state_percent": {"Cl 3p": 59, "Au 5d": 34, "C 2p": 1, "the rest": 6}}, "structure": {"cell": {"a": 7.745, "b": 8.363, "c": 10.688, "alpha": 91.29, "beta": 107.41, "gamma": 98.28}, "sites": [["N", "2i", 0.151, 0.2852, 0.1403], ["H", "2i", 0.0544, 0.3532, 0.5642], ["H", "2i", 0.0677, 0.1235, 0.4186], ["H", "2i", 0.1289, 0.7423, 0.9515], ["H", "2i", 0.1466, 0.4674, 0.8567], ["H", "2i", 0.1375, 0.6972, 0.2852], ["H", "2i", 0.157, 0.1752, 0.0997], ["H", "2i", 0.3382, 0.5155, 0.7066], ["H", "2i", 0.3479, 0.7672, 0.456], ["H", "2i", 0.3698, 0.0669, 0.409], ["H", "2i", 0.4271, 0.3086, 0.2341], ["Au", "2i", 0.3801, 0.0708, 0.8369], ["C", "2i", 0.0115, 0.6631, 0.8871], ["C", "2i", 0.0176, 0.5133, 0.8335], ["C", "2i", 0.1429, 0.5777, 0.247], ["C", "2i", 0.186, 0.326, 0.561], ["C", "2i", 0.193, 0.1969, 0.4792], ["C", "2i", 0.3083, 0.3684, 0.2192], ["C", "2i", 0.3109, 0.5199, 0.2766], ["C", "2i", 0.3465, 0.4189, 0.6404], ["C", "2i", 0.3622, 0.1645, 0.4746], ["C", "2i", 0.4774, 0.7415, 0.4478], ["C", "2i", 0.4823, 0.6143, 0.3623], ["Cl", "2i", 0.0837, 0.0859, 0.8314], ["Cl", "2i", 0.2816, 0.8369, 0.7012], ["Cl", "2i", 0.3225, 0.943, 0.1549], ["Cl", "2i", 0.4804, 0.3077, 0.9687]], "relaxed_in": "r²SCAN+rVV10", "starting_structure": "a measured one from the Crystallography Open Database"}, "ground_state": {"method": "r²SCAN+rVV10", "program": "our DFT code", "energy_above_hull_meV_per_atom": 164, "magnetic_order": "none"}, "notes_on_the_results": {"notes": ["What a shell has below the lowest energy that is counted, as in the 2s bands of N, O and F, is left out, so its count can be short. That limit may run through a band here, so the marks and centres of N 2p and H 1s may depend on it.", "The remaining notes are on the crystal's structure and ground state.", "Its volume ends 6% smaller than in the measured structure from which it began. The calculation leaves out thermal and zero-point expansion.", "In our tests on crystals of molecules, so narrow a gap in r²SCAN+rVV10 was typically 25 to 40% narrower than HSE06's."]}, "run_times": {"this_property": ["Our DFT code, r²SCAN+rVV10 single point with density of states (54 atoms, 36 k-points, 336-point k-mesh for the density of states): 3.5 min on 16 vCPUs (Intel Xeon)."]}}